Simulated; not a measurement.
{"formula": "K2PtBr4", "space_group": "P4/mmm", "property": "Seebeck coefficient against doping and temperature", "of": {"carriers": "holes"}, "method": {"name": "Boltzmann equation at a constant relaxation time, on HSE06's bands with spin–orbit coupling, as our own script fitted them to its levels and r²SCAN's", "program": "The DFT code and BoltzTraP2 26.3.1", "known_error": "In our only tests with gaps over 1 eV in r²SCAN, on three oxides and TiCoSb, whose gaps reach 2.2 eV, it fell short of all 14 measured coefficients, typically by a third."}, "notes": ["BoltzTraP2 interpolated the bands from 105 k-points that symmetry leaves distinct, and misses further points near the edges by about 1 meV.", "Each mass is that of one parabolic band with as many holes and the same conductivity or Seebeck coefficient.", "The values without an axis are for grains of all orientations side by side.", "While one sign of carrier conducts, the coefficient depends on how the relaxation time changes with energy, and not on its length. The second set of values has scattering in proportion to the density of states, which in doped crystals missed measurements by more, nearly always falling short, and sometimes had the wrong sign.", "The highest power factor is sought among the dopings of 10¹⁷ to 10²¹ per cm³ that give the coefficient the carriers' own sign, and leave the Fermi level within 0.5 eV of the gap.", "Doping only moves the Fermi level in the static crystal's bands, which is crude at 10²¹ per cm³. Phonon drag and polarons are left out, and whether the crystal can be so doped or so heated isn't calculated.", "The remaining notes are on the crystal's structure and ground state.", "In our tests on compounds of Rh, Ir, Pd, Pt or Au with oxygen or a halogen, the gap in r²SCAN+rVV10 was typically 30 to 50% narrower than HSE06's, which may itself be too wide.", "With spin–orbit coupling a gap in r²SCAN+rVV10 is usually too narrow, so it needn't be nearer the real one than the gap without."], "values": {"net_doping_per_cm3": [1e+18, 1e+19, 1e+20, 1e+21], "seebeck_coefficient_microvolt_per_K": {"300 K": [634, 437, 245, 92], "600 K": [732, 534, 338, 154], "900 K": [773, 575, 377, 182]}, "seebeck_coefficient_with_scattering_by_density_of_states_microvolt_per_K": {"300 K": [560, 363, 174, 41], "600 K": [665, 467, 272, 100], "900 K": [721, 523, 326, 138]}, "seebeck_coefficient_by_axis_microvolt_per_K": {"a": {"300 K": [606, 408, 214, 36], "600 K": [678, 480, 282, 90], "900 K": [723, 525, 327, 132]}, "c": {"300 K": [654, 456, 266, 113], "600 K": [754, 556, 360, 172], "900 K": [788, 590, 392, 194]}}, "conductivity_over_relaxation_time_1e18_per_ohm_m_s": {"300 K": [0.0081, 0.081, 0.77, 5.7], "600 K": [0.0056, 0.056, 0.55, 4.6], "900 K": [0.0042, 0.042, 0.41, 3.6]}, "conductivity_over_relaxation_time_by_axis_1e18_per_ohm_m_s": {"a": {"300 K": [0.005, 0.05, 0.46, 2.3], "600 K": [0.0025, 0.024, 0.23, 1.5], "900 K": [0.0014, 0.014, 0.14, 1.0]}, "c": {"300 K": [0.014, 0.14, 1.4, 12], "600 K": [0.012, 0.12, 1.2, 11], "900 K": [0.0097, 0.096, 0.96, 8.9]}}, "fermi_level_below_the_valence_band_top_eV": {"300 K": [-0.13, -0.07, 0.0, 0.09], "600 K": [-0.32, -0.2, -0.08, 0.06], "900 K": [-0.54, -0.36, -0.18, 0.01]}, "conductivity_mass_in_electron_masses": {"300 K": [3.5, 3.5, 3.6, 5.0], "600 K": [5.0, 5.1, 5.2, 6.1], "900 K": [6.8, 6.8, 6.9, 7.7]}, "seebeck_mass_in_electron_masses": {"300 K": [3.0, 3.0, 3.0, 3.2], "600 K": [3.2, 3.2, 3.2, 3.2], "900 K": [2.9, 2.9, 2.9, 2.7]}, "highest_power_factor_over_relaxation_time_1e10_W_per_m_K2_s": {"300 K": 5.8, "600 K": 11, "900 K": 12}, "doping_at_that_power_factor_per_cm3": {"300 K": 3e+20, "600 K": 8e+20, "900 K": 9e+20}, "seebeck_coefficient_at_that_power_factor_microvolt_per_K": {"300 K": 155, "600 K": 171, "900 K": 189}, "gap_of_these_bands_eV": 2.53}, "structure": {"cell": {"a": 7.329, "c": 4.235}, "sites": [["K", "2e", 0, 0.5, 0.5], ["Pt", "1a", 0, 0, 0], ["Br", "4j", 0.2364, 0.2364, 0]], "relaxed_in": "r²SCAN+rVV10", "starting_structure": "a calculated one from the Materials Project"}, "ground_state": {"method": "r²SCAN+rVV10", "program": "dft", "energy_above_hull_meV_per_atom": 36, "magnetic_order": "none"}, "notes_on_the_results": {"notes": ["The bands are r²SCAN's, corrected by a fit to HSE06's own levels at 39 k-points. Near the edges the fit misses a point that is left out of it by about 1 meV, on average.", "The bands have a gap of 2.53 eV, against a gap of 1.44 eV in r²SCAN with spin–orbit coupling.", "Within 0.3 eV of their top, the valence bands have maxima at M (one valley) and at R (one valley, 0.18 eV lower). Valleys with a barrier of under 15 meV between them count as one."]}, "run_times": {"this_property": ["r²SCAN single point, 2 runs (7 atoms): 7 s (48 k-points) and 10 s (160 k-points) on 4 vCPUs (AMD EPYC).", "r²SCAN single point with band energies, 2 runs (7 atoms, 48 k-points): 9 s (bands at 14 k-points) and 11 s (bands at 46 k-points) on 4 vCPUs (AMD EPYC).", "r²SCAN+SOC single point with band energies, 3 runs (7 atoms, 48 k-points): from 11 s (bands at 35 k-points) to 13 s (bands at 77 k-points) on 16 vCPUs (Intel Xeon), summing to 37 s.", "r²SCAN+SOC single point with band energies, 2 runs (7 atoms, 48 k-points): 18 s (bands at 4 k-points) and 21 s (bands at 9 k-points) on 4 vCPUs.", "Gaussian-process model of a hybrid's correction to the bands, 3 runs: 1 to 2 s each on 4 vCPUs (AMD EPYC), summing to 4 s.", "HSE06+SOC single point with band energies, 2 runs (7 atoms, 45 k-points, light settings): 37 s (bands at 18 k-points) and 78 s (bands at 12 k-points) on 16 vCPUs.", "BoltzTraP2, band interpolation and Boltzmann transport (7 atoms, 6 bands, 105 irreducible k-points): 4 s on 4 vCPUs (AMD EPYC).", "BoltzTraP2, band interpolation and search for valleys (7 atoms, 6 bands, 105 irreducible k-points): 3 s on 4 vCPUs (AMD EPYC).", "Together these used 46 vCPU-minutes."]}}